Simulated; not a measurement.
{"formula": "MnGe(SO4)3", "space_group": "R3c", "property": "electric field gradients and quadrupole couplings", "method": {"name": "r²SCAN+U (U = 1.7 eV on Mn)", "program": "dft", "known_error": "In our tests on 74 crystals, none a known magnet or with a U, 83 quadrupole couplings lay typically 10% from the measured ones, but small ones can be far off, and in four salts with nearly degenerate d orbitals Fe's Mössbauer splittings were mostly 1.6 to 3 times too large."}, "notes": ["The gradients are for atoms at rest. Vzz is the tensor's principal value of largest size. A coupling is the size of eQVzz/h, for the isotope's tabulated quadrupole moment Q (Stone, IAEA, INDC(NDS)-0833, 2021). A site's number counts its element's sites in the structure's order.", "The gradients are those of the magnetic state, whose order, uneven filling of the orbitals or slight distortion can give a site a gradient or an asymmetry that the structure's symmetry forbids. Where it makes a site's atoms differ, the largest is given. An NQR line leaves out the hyperfine field of that order, which would split it.", "The remaining notes are on the crystal's structure and ground state.", "In our tests on oxides of divalent Mn or Ni, the gap in r²SCAN with a U was mostly too narrow, by up to 1.8 eV.", "r²SCAN+U can choose the wrong magnetic order, or give one to a crystal that really has none."], "structure": {"cell": {"a": 8.067, "c": 23.255}, "sites": [["Mn", "6a", 0, 0, 0.0098], ["Ge", "6a", 0, 0, 0.2081], ["S", "18b", 0.0663, 0.3634, 0.2811], ["O", "18b", 0.0547, 0.2596, 0.9682], ["O", "18b", 0.0674, 0.2236, 0.5722], ["O", "18b", 0.1068, 0.2137, 0.2575], ["O", "18b", 0.2281, 0.1023, 0.6646]], "relaxed_in": "r²SCAN+U (U = 1.7 eV on Mn)", "starting_structure": "a guess, made by putting other elements into another crystal's structure, and relaxing or resizing it with learned potentials"}, "values": {"sites": {"Mn": {"Vzz_1e21_V_per_m2": -0.24, "asymmetry": 0.0, "Vzz_axis": "along c", "isotope": "55Mn", "quadrupole_coupling_size_MHz": 1.9, "highest_NQR_line_MHz": 0.571}, "Ge": {"Vzz_1e21_V_per_m2": -1.1, "asymmetry": 0.0, "isotope": "73Ge", "quadrupole_coupling_size_MHz": 5.23, "highest_NQR_line_MHz": 0.871}, "S": {"Vzz_1e21_V_per_m2": -4.38, "asymmetry": 0.31, "isotope": "33S", "quadrupole_coupling_size_MHz": 7.35, "highest_NQR_line_MHz": 3.73}, "O1": {"Vzz_1e21_V_per_m2": 13.8, "asymmetry": 0.22, "isotope": "17O", "quadrupole_coupling_size_MHz": 8.52, "highest_NQR_line_MHz": 2.53}, "O2": {"Vzz_1e21_V_per_m2": 13.2, "asymmetry": 0.1, "isotope": "17O", "quadrupole_coupling_size_MHz": 8.16, "highest_NQR_line_MHz": 2.44}, "O3": {"Vzz_1e21_V_per_m2": 16.8, "asymmetry": 0.33, "isotope": "17O", "quadrupole_coupling_size_MHz": 10.4, "highest_NQR_line_MHz": 3.06}, "O4": {"Vzz_1e21_V_per_m2": 16.9, "asymmetry": 0.39, "isotope": "17O", "quadrupole_coupling_size_MHz": 10.4, "highest_NQR_line_MHz": 3.04}}}, "ground_state": {"method": "r²SCAN+U", "program": "dft", "energy_above_hull_meV_per_atom": 0, "magnetic_order": "antiferromagnetic"}, "notes_on_the_results": {"notes": ["By Löwdin's projections, Mn's d orbitals hold 5.18 electrons, and dxy + dx²−y² − (dxz + dyz)/2 − dz² is −0.01, with z along the axis of Vzz. These counts move charge from anions to cations, so they compare only between sites with like neighbours, and to about 0.03 electron. A positive imbalance makes Vzz more positive, but uneven p orbitals, which aren't counted, often outweigh it."]}, "run_times": {"this_property": ["r²SCAN+U single point with electric field gradients (34 atoms, 108 k-points, spin-polarised): 77 s on 16 vCPUs (AMD EPYC).", "r²SCAN+U single point (34 atoms, 108 k-points, spin-polarised): 63 s on 16 vCPUs (AMD EPYC).", "Together these used 37 vCPU-minutes."]}}